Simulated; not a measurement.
{"formula": "MgP2O6", "space_group": "C2/c", "property": "band gap", "method": {"name": "HSE06, without phonons or spin–orbit coupling, but for the values that name the coupling", "program": "dft"}, "notes": ["HSE06's band edges were sought on its k-mesh, at points where the ground state's bands lie at or near their edges, and where its own levels pointed to a narrower gap. So a place that symmetry doesn't fix is usually taken from those bands, and is only rough.", "Coordinates of k are in the reciprocal axes of the conventional cell."], "values": {"band_gap_eV": 7.74, "gap_type": "indirect", "valence_top_at": "near k = (0, 0.73, 0)", "conduction_bottom_at": "Γ", "least_direct_gap_eV": 7.88, "least_direct_gap_at": "Γ", "band_gap_with_spin_orbit_eV": 7.74}, "structure": {"cell": {"a": 11.749, "b": 8.261, "c": 9.982, "beta": 119.04}, "sites": [["Mg", "4c", 0.25, 0.25, 0], ["Mg", "4e", 0, 0.5526, 0.25], ["P", "8f", 0.0088, 0.2383, 0.4768], ["P", "8f", 0.1972, 0.0096, 0.6967], ["O", "8f", 0.0289, 0.3809, 0.4033], ["O", "8f", 0.0493, 0.2588, 0.9185], ["O", "8f", 0.0759, 0.1072, 0.1517], ["O", "8f", 0.1444, 0.146, 0.5665], ["O", "8f", 0.2016, 0.4191, 0.8246], ["O", "8f", 0.2333, 0.0795, 0.8474]], "relaxed_in": "r²SCAN", "starting_structure": "a calculated one from the Materials Project"}, "ground_state": {"method": "r²SCAN", "program": "dft", "energy_above_hull_meV_per_atom": 0, "band_gap_eV": 6.55, "magnetic_order": "none"}, "notes_on_the_results": {"notes": ["Spin–orbit coupling doesn't change the gap in r²SCAN on this structure, and so is taken not to change HSE06's."], "on_the_method": {"known_error": "In our tests on 19 crystals other than halides to which it gave over 6 eV, HSE06 missed the measured gap, mostly an edge of absorption, by 0.65 eV on average, and was usually too narrow."}}, "run_times": {"this_property": ["HSE06 single point with band energies (36 atoms, 16 k-points, bands at 1 k-point): 28 s on 16 vCPUs (AMD EPYC).", "r²SCAN+SOC single point with band energies (36 atoms, 30 k-points, with a search for the band edges over many further k-points): 39 s on 16 vCPUs (AMD EPYC).", "Together these used 18 vCPU-minutes.", "Of these, the runs added for a study of the band edges with spin–orbit coupling (methods run: r²SCAN+SOC) used 10 vCPU-minutes.", "A calculation may also rest on runs that weren't added for it."]}}